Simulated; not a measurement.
{"formula": "PbSn4S8", "space_group": "R-3m", "property": "band gap", "method": {"name": "HSE06, without phonons or spin–orbit coupling, but for the values that name the coupling", "program": "dft", "known_error": "In our tests HSE06 closed several narrow gaps, of up to 0.3 eV, and an optical one of 0.75 eV. A zero can also be false where the real crystal has a lower symmetry."}, "notes": ["The calculation keeps the crystal's symmetry, so it could miss a gap that needs orbitals or charges to order, or atoms to pair."], "structure": {"cell": {"a": 7.523, "c": 21.133}, "sites": [["Pb", "3a", 0, 0, 0], ["Sn", "3b", 0, 0, 0.5], ["Sn", "9d", 0.5, 0, 0.5], ["S", "6c", 0, 0, 0.235], ["S", "18h", 0.1612, 0.8388, 0.0957]], "relaxed_in": "r²SCAN+rVV10", "starting_structure": "a calculated one from the Alexandria database"}, "values": {"band_gap_eV": 0.0, "band_gap_with_spin_orbit_eV": 0.0}, "ground_state": {"method": "r²SCAN+rVV10", "program": "dft", "energy_above_hull_meV_per_atom": 83, "band_gap_eV": 0.0, "band_gap_with_spin_orbit_eV": 0.0, "magnetic_order": "none"}, "notes_on_the_results": {"notes": ["When HSE06 is made self-consistent with spin–orbit coupling, there is still no gap."]}, "run_times": {"this_property": ["HSE06 single point with band energies (13 atoms, 4×4×4 k-mesh, bands at 1 k-point): 18 s on 16 vCPUs (AMD EPYC).", "r²SCAN+SOC single point with band energies (13 atoms, 108 k-points, with a search for the band edges over many further k-points): 14 s on 16 vCPUs (Intel Xeon).", "HSE06+SOC single point (13 atoms, 4×4×4 k-mesh): 1.9 min on 16 vCPUs (AMD EPYC).", "r²SCAN single point (13 atoms, 3×3×3 k-mesh): 9 s on 4 vCPUs (Intel Xeon).", "r²SCAN single point (13 atoms, 320 k-points): 5 s on 16 vCPUs (AMD EPYC).", "r²SCAN single point with band energies (13 atoms, 162 k-points, bands at 90 k-points): 15 s on 16 vCPUs (Intel Xeon).", "Together these used 46 vCPU-minutes."]}}